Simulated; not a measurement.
{"formula": "C24H24N2O12", "space_group": "P-1", "property": "band gap", "method": {"name": "HSE06, without phonons or spin–orbit coupling, but for the values that name the coupling", "program": "dft", "known_error": ""}, "notes": ["HSE06's band edges were sought on its k-mesh, at points where the ground state's bands lie at or near their edges, and where its own levels pointed to a narrower gap. So a place that symmetry doesn't fix is usually taken from those bands, and is only rough.", "Coordinates of k are in the reciprocal axes of the conventional cell."], "structure": {"cell": {"a": 7.356, "b": 8.595, "c": 8.789, "alpha": 81.16, "beta": 73.56, "gamma": 80.25}, "sites": [["C", "2i", -0.001, 0.2424, 0.164], ["C", "2i", 0.0478, 0.2065, 0.0079], ["C", "2i", 0.0797, 0.3619, 0.2032], ["C", "2i", 0.1811, 0.2871, 0.8897], ["C", "2i", 0.2128, 0.4432, 0.0843], ["C", "2i", 0.236, 0.2447, 0.7239], ["C", "2i", 0.263, 0.4057, 0.9283], ["C", "2i", 0.26, 0.9617, 0.3478], ["C", "2i", 0.3297, 0.9269, 0.1927], ["C", "2i", 0.4448, 0.1693, 0.2958], ["C", "2i", 0.4621, 0.0169, 0.0836], ["C", "2i", 0.4814, 0.8593, 0.8613], ["H", "2i", -0.0186, 0.1173, 0.9768], ["H", "2i", 0.0776, 0.6347, 0.5769], ["H", "2i", 0.1368, 0.9381, 0.737], ["H", "2i", 0.1588, 0.8957, 0.4372], ["H", "2i", 0.2638, 0.5579, 0.239], ["H", "2i", 0.2571, 0.1087, 0.5168], ["H", "2i", 0.2788, 0.8296, 0.1595], ["H", "2i", 0.3107, 0.4857, 0.4866], ["H", "2i", 0.3669, 0.4686, 0.8381], ["H", "2i", 0.4196, 0.63, 0.4042], ["H", "2i", 0.3834, 0.7818, 0.9386], ["H", "2i", 0.4824, 0.2623, 0.3465], ["O", "2i", 0.0412, 0.4008, 0.3527], ["O", "2i", 0.127, 0.8317, 0.7135], ["O", "2i", 0.1584, 0.1347, 0.6943], ["O", "2i", 0.2933, 0.5567, 0.1222], ["O", "2i", 0.2967, 0.5896, 0.4237], ["O", "2i", 0.358, 0.3155, 0.6163], ["N", "2i", 0.3186, 0.0808, 0.3959]], "relaxed_in": "r²SCAN+rVV10", "starting_structure": "a measured one from the Crystallography Open Database"}, "values": {"band_gap_eV": 2.15, "gap_type": "direct", "valence_top_at": "near k = (0.33, 0.56, 0.58)", "conduction_bottom_at": "near k = (0.33, 0.56, 0.58)", "least_direct_gap_eV": 2.15, "band_gap_with_spin_orbit_eV": 2.16}, "ground_state": {"method": "r²SCAN+rVV10", "program": "dft", "energy_above_hull_meV_per_atom": 185, "band_gap_eV": 1.43, "magnetic_order": "none"}, "notes_on_the_results": {"notes": ["The conduction bands are as low at the zone-boundary point k = (0.5, 0.5, 0.5), to within 0.01 eV.", "The gap with spin–orbit coupling is HSE06's, plus the 0.01 eV that the coupling adds to the gap in r²SCAN on this structure.", "The remaining notes are on the crystal's structure and ground state.", "Its volume ends 7% smaller than in the measured structure from which it began. The calculation leaves out thermal and zero-point expansion."]}, "run_times": {"this_property": ["HSE06 single point with band energies (62 atoms, 24 k-points, bands at 7 k-points): 26 s on 32 vCPUs (AMD EPYC).", "r²SCAN single point, 2 runs (62 atoms): 10 s (3×3×3 k-mesh) and 33 s (80 k-points) on 16 vCPUs (Intel Xeon).", "r²SCAN single point with band energies, 3 runs (62 atoms, 3×3×3 k-mesh): from 8 s (bands at 15 k-points) to 58 s (bands at 108 k-points) on 16 vCPUs, summing to 1.9 min.", "r²SCAN+SOC single point with band energies (62 atoms, 3×3×3 k-mesh, with a search for the band edges over many further k-points): 31 s on 16 vCPUs (Intel Xeon).", "Together these used 63 vCPU-minutes.", "Of these, the runs added for a study of the band edges with spin–orbit coupling (methods run: r²SCAN, r²SCAN+SOC) used 50 vCPU-minutes.", "A calculation may also rest on runs that weren't added for it."]}}